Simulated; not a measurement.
{"formula": "Cs4HBrCl2", "space_group": "P2/m", "property": "spin–orbit splittings at the band edges", "method": {"name": "r²SCAN with spin–orbit coupling", "program": "dft", "known_error": "In our tests on 11 semiconductors with no atom heavier than tellurium, r²SCAN's split-off energies were typically 5% under the measured ones (in Carrier and Wei, arXiv:cond-mat/0403409), while its gaps are usually too narrow, and its spin splittings have had only one test against measurement (Sakano et al., arXiv:1205.3005)."}, "notes": ["The bands, and so the gap, were made self-consistent with spin–orbit coupling, with no atom moved.", "The crystal has an inversion, which with time reversal keeps every level twofold, so no band's spins are split.", "Coordinates of k are in the reciprocal axes of the conventional cell.", "The remaining notes are on the crystal's structure and ground state.", "The gap in r²SCAN+rVV10 is typically 20 to 30% too narrow, by our tests."], "structure": {"cell": {"a": 8.462, "b": 4.887, "c": 8.476, "beta": 109.42}, "sites": [["Cs", "2m", 0.2514, 0, 0.7655], ["Cs", "2n", 0.2434, 0.5, 0.2353], ["H", "1a", 0, 0, 0], ["Br", "1f", 0, 0.5, 0.5], ["Cl", "1e", 0.5, 0.5, 0], ["Cl", "1g", 0.5, 0, 0.5]], "relaxed_in": "r²SCAN+rVV10", "starting_structure": "a calculated one from the Alexandria database"}, "values": {"r²SCAN_gap_without_the_coupling_eV": 3.61, "r²SCAN_gap_with_the_coupling_eV": 3.61, "valence_top_at": "zone-boundary point k = (0.5, 0.5, 0)", "conduction_bottom_at": "Γ", "valence_spin_splitting_meV": 0, "valence_spin_splitting_coefficient_α_eV_Å": 0, "conduction_spin_splitting_meV": 0, "conduction_spin_splitting_coefficient_α_eV_Å": 0}, "ground_state": {"method": "r²SCAN+rVV10", "program": "dft", "energy_above_hull_meV_per_atom": 52, "magnetic_order": "none"}, "notes_on_the_results": {"notes": ["Without the coupling, neither edge is a threefold level that lies clear of the other bands, so no split-off energy is given."]}, "run_times": {"this_property": ["r²SCAN single point, 2 runs (8 atoms): 10 s (32 k-points) and 16 s (120 k-points) on 4 vCPUs (Intel Xeon).", "r²SCAN single point with band energies, 2 runs (8 atoms, 32 k-points): 16 s (bands at 69 k-points) and 18 s (bands at 52 k-points) on 4 vCPUs (Intel Xeon).", "r²SCAN+SOC single point with band energies (8 atoms, 32 k-points, with a search for the band edges over many further k-points): 8 s on 16 vCPUs (Intel Xeon).", "Together these used 6.1 vCPU-minutes."]}}